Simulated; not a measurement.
{"formula": "NaLiF2", "space_group": "R-3m", "property": "relaxed structure and formation energy", "method": {"name": "r²SCAN", "program": "dft", "known_error": "On oxides and halides in our tests, it missed measured formation enthalpies by 0.07 eV per atom and volumes by 1% on average. Its competing phases and elements may have used any of our builds. Put on one zero, their energies agreed within 0.13 meV per atom in nine of ten, but about one magnetic run in fifty ended in another state."}, "notes": ["A learned potential took the relaxation's first steps, and DFT finished it. No distortion of lower symmetry was looked for, except any that an order of spins or orbitals brings, so the crystal may be unstable against one.", "The hull is built from a list of measured and predicted phases of these elements, in the same method. Most of those were relaxed by a learned potential and then loosely by DFT, which in a few left the potential's cell as it was.", "The formation energy is relative to bcc Na, bcc Li and F₂ molecules.", "The gap of a halide in r²SCAN is typically 25 to 35% too narrow, by our tests."], "values": {"formation_energy_eV_per_atom": -3.019, "energy_above_hull_meV_per_atom": 42, "cohesive_energy_eV_per_atom": 4.12, "band_gap_eV": 8.24, "gap_is_direct": true, "least_direct_gap_eV": 8.24, "density_g_per_cm3": 2.82, "volume_Å3_per_atom": 10.01, "magnetic_order": "none", "dimensions_of_bonding": 3, "is_polar": false, "nearest_neighbours_Å": {"Li–F": 2.08, "Na–F": 2.24}, "neighbours": {"Na": "6 F at 2.24 Å [NaF₆ octahedron, angles 85 to 95°]", "Li": "6 F at 2.08 Å [LiF₆ octahedron, angles 86 to 94°]", "F": "3 Li at 2.08 Å and 3 Na at 2.24 Å"}, "shortest_distances_of_other_pairs_Å": {"Na–Na": 3.03, "Li–Li": 3.03, "Na–Li": 3.06}, "lowest_mixture_of_other_formulas": [{"formula": "LiF", "space_group": "Fm-3m", "share_of_atoms": 0.5, "formation_energy_eV_per_atom": -3.171, "structure_is_from": "the Materials Project"}, {"formula": "NaF", "space_group": "Fm-3m", "share_of_atoms": 0.5, "formation_energy_eV_per_atom": -2.951, "structure_is_from": "the Materials Project"}], "energy_above_that_mixture_meV_per_atom": 42}, "structure": {"cell": {"a": 3.033, "c": 15.074}, "sites": [["Na", "3a", 0, 0, 0], ["Li", "3b", 0, 0, 0.5], ["F", "6c", 0, 0, 0.2409]], "relaxed_in": "r²SCAN", "before_relaxation": {"source": "a calculated one from the Alexandria database", "space_group": "R-3m", "cell": {"a": 3.092, "c": 15.379}, "sites": [["Na", "3a", 0, 0, 0], ["Li", "3b", 0, 0, 0.5], ["F", "6c", 0, 0, 0.2411]]}}, "notes_on_the_results": {"notes": ["Through its 6 F, Na shares edges with 6 Na and 6 Li, and corners with 6 Li. Through its 6 F, Li shares edges with 6 Na and 6 Li, and corners with 6 Na.", "Another structure of this formula, one from Alexandria in space group Pna2_1, lies 3 meV per atom above the crystal, which counts as a tie, and its volume is about 4% larger.", "No moments survive from a start with parallel spins.", "The band gap is direct, at Γ."]}, "run_times": {"relaxation_and_ground_state": ["The learned potential PET-MAD, first guess at the structure, which DFT may not use (4 atoms): 10 s on 4 vCPUs (Intel Xeon).", "r²SCAN single point, 2 runs (4 atoms): 5 s (864 k-points) and 6 s (256 k-points, spin-polarised) on 4 vCPUs (Intel Xeon).", "r²SCAN relaxation (4 atoms, 256 k-points, 6 steps): 4 s on 4 vCPUs (AMD EPYC).", "r²SCAN single point with band energies, 2 runs (4 atoms, 256 k-points): 3 s (bands at 3 k-points) and 5 s (bands at 154 k-points) on 4 vCPUs.", "Together these used 2.2 vCPU-minutes."]}}